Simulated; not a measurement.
{"formula": "Ag9Au2Zn", "space_group": "P4/mmm", "property": "Bader charges", "method": {"name": "r²SCAN, with Bader's analysis of the density", "program": "our DFT code", "known_error": "In our tests on over 100 crystals, our DFT code's and VASP's mean charges of an element differed by 0.01 e in the median, and by about 0.3 e at most, in perchlorates, where our DFT code's match a calculation with all the electrons."}, "notes": ["Sites are numbered by element in the order of the structure's list, and are given only where an element's atoms differ by 0.05 e or more.", "A Bader charge is not an oxidation state: in a salt it's usually smaller, and in an alloy it also counts how the atoms share the space.", "Our own script averages the atoms' charges, and gives any maximum of the density on a bond between two like atoms of a non-metal or metalloid to those atoms.", "Electrons between the atoms, as in an electride, count as an atom's unless the density has a maximum there.", "The values leave out spin–orbit coupling."], "values": {"mean_charges_e": {"Ag": 0.04, "Au": -0.37, "Zn": 0.34}, "charges_of_unlike_sites_e": {"Ag1": -0.09, "Ag2": 0.12, "Ag3": 0.12, "Ag4": 0.0}, "mean_basin_volumes_Å3": {"Ag": 16.8, "Au": 19.9, "Zn": 13.8}}, "structure": {"cell": {"a": 4.101, "c": 12.161}, "sites": [["Ag", "1a", 0, 0, 0], ["Ag", "2e", 0, 0.5, 0.5], ["Ag", "2g", 0, 0, 0.3306], ["Ag", "4i", 0, 0.5, 0.1614], ["Au", "2h", 0.5, 0.5, 0.3312], ["Zn", "1c", 0.5, 0.5, 0]], "relaxed_in": "r²SCAN", "starting_structure": "a calculated one from the Alexandria database"}, "ground_state": {"method": "r²SCAN", "program": "our DFT code", "energy_above_hull_meV_per_atom": 22, "magnetic_order": "none"}, "run_times": {"this_property": ["Our DFT code, r²SCAN single point with Bader charges (12 atoms, 432 k-points): 47 s on 4 vCPUs (Intel Xeon)."]}}